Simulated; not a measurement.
{"formula": "K3La2PrS6", "space_group": "C2/m", "property": "effective masses", "method": {"name": "r²SCAN+rVV10 without spin–orbit coupling or phonons, as the bare bands' conductivity masses, averaged over each edge's carriers at 300 K", "program": "Our DFT code and BoltzTraP2 26.3.1", "known_error": "We have no test with 4f electrons in the core, and in our tests against HSE06 with spin–orbit coupling, r²SCAN's mean masses were 8% off for the electrons of 12 semiconductors and 13% off for the holes of nine, which were mostly too light."}, "notes": ["A carrier's mass is the harmonic mean over directions.", "The distance to the next band is the least at one k-point, among the states within 0.1 eV of the edge.", "Real 4f levels, which are left out, can lie within the gap, and then take the place of a band edge.", "Coordinates of k are in the reciprocal axes of the conventional cell.", "The remaining notes are on the crystal's structure and ground state.", "Pr is calculated as trivalent, with its 4f electrons held in the core, so their moment and levels are left out. Its PAW file is pslibrary's, regenerated with an added f projector that was set by agreement with VASP.", "The gap in r²SCAN+rVV10 is usually too narrow, but the 4f levels that are left out, above all Pr's and Tb's, can really lie inside a wide gap, and make the real one narrower still."], "structure": {"cell": {"a": 19.02, "b": 4.25, "c": 8.77, "beta": 105.8}, "sites": [["K", "2a", 0, 0, 0], ["K", "4i", 0.3334, 0, 0.667], ["La", "4i", 0.334, 0, 0.168], ["Pr", "2c", 0, 0, 0.5], ["S", "4i", 0.1574, 0, 0.6022], ["S", "4i", 0.1751, 0, 0.0621], ["S", "4i", 0.4925, 0, 0.2727]], "relaxed_in": "r²SCAN+rVV10", "starting_structure": "a calculated one from the Alexandria database"}, "values": {"electron_mass_mₑ": 0.65, "electron_masses_by_direction_mₑ": {"along b": 0.58, "at 11° from the normal to the ab plane": 0.65, "at 11° from a": 0.74}, "electron_density_of_states_mass_mₑ": 1.4, "effective_density_of_conduction_states_at_300_K_per_cm3": 4e+19, "conduction_bottom_at": "zone-boundary point k = (1, 0, 0)", "distance_to_the_next_conduction_band_eV": 0.32, "hole_mass_mₑ": 1.5, "hole_masses_by_direction_mₑ": {"along b": 1.1, "at 23° from [101]": 1.2, "at 18° from [10−1]": 3.7}, "hole_density_of_states_mass_mₑ": 2.4, "effective_density_of_valence_states_at_300_K_per_cm3": 9.2e+19, "valence_top_at": "Γ", "distance_to_the_next_valence_band_eV": 0.0}, "ground_state": {"method": "r²SCAN+rVV10", "program": "our DFT code", "energy_above_hull_meV_per_atom": 0, "magnetic_order_without_4f_moments": "none"}, "notes_on_the_results": {"notes": ["Two bands meet at the valence top, to within 5 meV."]}, "run_times": {"this_property": ["Our DFT code, r²SCAN+rVV10 single point with band energies, 6 runs (12 atoms, 36 k-points): from 6 s (bands at 162 k-points) to 24 s (bands at 320 k-points) on 16 vCPUs, summing to 1.7 min.", "Our DFT code, r²SCAN+rVV10 single point with band energies (12 atoms, 36 k-points, bands at 1 k-point): 13 s on 4 vCPUs (Intel Xeon).", "BoltzTraP2, band interpolation and Boltzmann transport (12 atoms, 9 bands, 718 irreducible k-points): 24 s on 4 vCPUs (AMD EPYC).", "Together these used 29 vCPU-minutes."]}}